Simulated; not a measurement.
{"formula": "LaPd3Rh4O12", "space_group": "Im-3", "property": "orbital make-up of the electronic states", "method": {"name": "r²SCAN, with Löwdin's projections of the states", "program": "our DFT code", "known_error": "In our tests on 61 crystals, our DFT code and VASP agreed within 0.05 eV on a centre and 1 point on a share nine times in ten, but another choice of orbitals often changes a share by 10 to 60% of itself, and typically moves a centre by 0.1 eV, or by 0.3 for an early metal's d and 0.7 for a metal's p."}, "notes": ["Our DFT code projects the states on free atoms' orbitals, made orthogonal by Löwdin's method, and our own script averages over energy, so counts and shares are approximate.", "A shell's centre is the mean energy of the middle 80% of its filled states, over all its element's atoms, and its marks are the means around their 10% and 90% points. Its count includes its share of the bonds, so a formally empty shell has one too.", "What a shell has below the lowest energy that is counted, as in the 2s bands of N, O and F, is left out, so its count can be short.", "Energies are from the Fermi level, and states are counted down to −12 eV. A shell may have gaps between its marks, so its centre is a mean and needn't be a level. Weight in a distant band can pull a mark far out, and the centre too.", "Densities of states are of both spins, and are converged to about 5%, except beside narrow peaks and in dips. Those at the Fermi level are averaged over about 0.1 eV, so beside a steep edge they take in its tail.", "The rest of the states lies in shells that aren't named, such as most elements' outer s, or in no orbital, as between the atoms. Most metals' empty p shells aren't projected on, so their neighbours' counts and shares take in part of that weight.", "The d shell of La is wide enough to take in part of the neighbours' states, so its weight in the filled states and at the Fermi level can be too high.", "The f shell of La is empty in the free atom, so its count is mixed in from other states, and its weight in the filled states and at the Fermi level depends much on the projection.", "The remaining notes are on the crystal's structure and ground state.", "Without a U, r²SCAN can turn an insulating oxide or halide with moments into a metal.", "r²SCAN can give a metal moments that are too large, or that the real one lacks, and can choose the wrong order."], "caution": "The crystal's structure or ground state is in some doubt; see the notes after the results.", "structure": {"cell": {"a": 7.57}, "sites": [["La", "2a", 0, 0, 0], ["Pd", "6b", 0, 0.5, 0.5], ["Rh", "8c", 0.25, 0.25, 0.25], ["O", "24g", 0, 0.1737, 0.301]], "relaxed_in": "r²SCAN", "starting_structure": "a calculated one from the Alexandria database"}, "values": {"filled_shells": {"La 5d": {"electrons_per_atom": 1.1, "centre_eV": -4.28, "lower_mark_eV": -6.9, "upper_mark_eV": -0.6}, "La 4f": {"electrons_per_atom": 0.2, "centre_eV": -2.85, "lower_mark_eV": -6.0, "upper_mark_eV": -0.3}, "Pd 4d": {"electrons_per_atom": 8.4, "centre_eV": -2.15, "lower_mark_eV": -6.0, "upper_mark_eV": -0.4}, "Rh 4d": {"electrons_per_atom": 7.1, "centre_eV": -2.97, "lower_mark_eV": -6.7, "upper_mark_eV": -0.4}, "O 2p": {"electrons_per_atom": 4.8, "centre_eV": -4.33, "lower_mark_eV": -6.8, "upper_mark_eV": -0.9}}, "states_at_the_fermi_level_per_eV_per_atom": 0.5, "mean_states_per_eV_per_atom_in_ranges_from_the_fermi_level": {"−1.5 to 0 eV": 1.19, "−0.3 to 0 eV": 1.01, "0 to 0.3 eV": 0.27, "0 to 1.5 eV": 0.16}, "shares_at_the_fermi_level_percent": {"Rh 4d": 39, "O 2p": 35, "Pd 4d": 21, "the rest": 5}, "states_at_the_fermi_level_per_eV_per_atom_of_its_element": {"La 5d": 0.049, "La 4f": 0.023, "Pd 4d": 0.7, "Rh 4d": 0.97, "O 2p": 0.29}}, "ground_state": {"method": "r²SCAN", "program": "our DFT code", "energy_above_hull_meV_per_atom": 13, "magnetic_order": "ferromagnetic", "kind_of_order_is_decided_in_this_method": false}, "notes_on_the_results": {"notes": ["Within 1.5 eV of the Fermi level the density of states, per eV and atom and averaged over about 0.1 eV, is highest (1.67) at −1.25 eV. It stays above half of that from −1.58 to −0.78 eV, which reaches beyond those 1.5 eV. Unaveraged, it is under 0.002, as in a gap or a very light band, from about +0.83 to +1.28 eV.", "The remaining notes are on the crystal's structure and ground state.", "The magnetic order is undecided, since the lowest states are too close to rank with confidence.", "The ground state's Fermi level lies about 0.8 eV below a gap of about 0.5 eV, with 3 holes between them for every 20 atoms."]}, "run_times": {"this_property": ["Our DFT code, r²SCAN single point with density of states, 2 runs (20 atoms, 12×12×12 k-mesh for the density of states, spin-polarised): 64 s (7×7×7 k-mesh) and 64 s (10×10×10 k-mesh) on 16 vCPUs (Intel Xeon)."]}}